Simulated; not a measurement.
{"formula": "Pt2CuAg", "space_group": "R-3m", "property": "orbital make-up of the electronic states", "method": {"name": "r²SCAN, with Löwdin's projections of the states", "program": "our DFT code", "known_error": "In our tests on 61 crystals, our DFT code and VASP agreed within 0.05 eV on a centre and 1 point on a share nine times in ten, but another choice of orbitals often changes a share by 10 to 60% of itself, and typically moves a centre by 0.1 eV, or by 0.3 for an early metal's d and 0.7 for a metal's p."}, "notes": ["Our DFT code projects the states on free atoms' orbitals, made orthogonal by Löwdin's method, and our own script averages over energy, so counts and shares are approximate.", "A shell's centre is the mean energy of the middle 80% of its filled states, over all its element's atoms, and its marks are the means around their 10% and 90% points. Its count includes its share of the bonds, so a formally empty shell has one too.", "Energies are from the Fermi level, and states are counted down to −12 eV. A shell may have gaps between its marks, so its centre is a mean and needn't be a level. Weight in a distant band can pull a mark far out, and the centre too.", "Densities of states are of both spins, and are converged to about 5%, except beside narrow peaks and in dips. Those at the Fermi level are averaged over about 0.1 eV, so beside a steep edge they take in its tail.", "The rest of the states lies in shells that aren't named, such as most elements' outer s, or in no orbital, as between the atoms. Most metals' empty p shells aren't projected on, so their neighbours' counts and shares take in part of that weight.", "These states are calculated without spin–orbit coupling, which would split Pt 5d."], "structure": {"cell": {"a": 2.76, "c": 26.96}, "sites": [["Pt", "6c", 0, 0, 0.256], ["Cu", "3a", 0, 0, 0], ["Ag", "3b", 0, 0, 0.5]], "relaxed_in": "r²SCAN", "starting_structure": "a calculated one from the Alexandria database"}, "values": {"filled_shells": {"Pt 5d": {"electrons_per_atom": 9.1, "centre_eV": -3.15, "lower_mark_eV": -5.7, "upper_mark_eV": -0.8}, "Cu 3d": {"electrons_per_atom": 9.8, "centre_eV": -2.23, "lower_mark_eV": -4.0, "upper_mark_eV": -0.9}, "Ag 4d": {"electrons_per_atom": 9.9, "centre_eV": -4.63, "lower_mark_eV": -6.3, "upper_mark_eV": -2.6}}, "states_at_the_fermi_level_per_eV_per_atom": 0.38, "mean_states_per_eV_per_atom_in_ranges_from_the_fermi_level": {"−1.5 to 0 eV": 1.24, "−0.3 to 0 eV": 0.41, "0 to 0.3 eV": 0.38, "0 to 1.5 eV": 0.33}, "shares_at_the_fermi_level_percent": {"Pt 5d": 67, "Cu 3d": 9, "Ag 4d": 2, "the rest": 22}, "states_at_the_fermi_level_per_eV_per_atom_of_its_element": {"Pt 5d": 0.51, "Cu 3d": 0.13, "Ag 4d": 0.034}}, "ground_state": {"method": "r²SCAN", "program": "our DFT code", "energy_above_hull_meV_per_atom": 2, "magnetic_order": "none"}, "notes_on_the_results": {"notes": ["Within 1.5 eV of the Fermi level the density of states, per eV and atom and averaged over about 0.1 eV, is highest (1.98) at −1.00 eV. Within 1.5 eV of the Fermi level it is lowest (0.30) at the upper end of that range."]}, "run_times": {"this_property": ["Our DFT code, r²SCAN single point with density of states (4 atoms, 15×15×15 k-mesh, 27×27×27 k-mesh for the density of states): 22 s on 16 vCPUs (AMD EPYC)."]}}